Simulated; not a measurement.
{"formula": "RbIn3S5", "space_group": "P2/m", "property": "electric field gradients and quadrupole couplings", "method": {"name": "r²SCAN+rVV10", "program": "dft", "known_error": "In our tests on 74 crystals, 83 quadrupole couplings of various elements lay typically 10% from the measured ones, and within 25% four times in five, though small ones can be far off."}, "notes": ["The gradients are for atoms at rest. Vzz is the tensor's principal value of largest size. A coupling is the size of eQVzz/h, for the isotope's tabulated quadrupole moment Q (Stone, IAEA, INDC(NDS)-0833, 2021). A site's number counts its element's sites in the structure's order.", "Spin–orbit coupling is left out, which can move the gradients at and beside In. In our tests it moved some heavy elements' by next to nothing, and Bi's in Bi₂Se₃ by over half.", "The remaining notes are on the crystal's structure and ground state.", "The gap in r²SCAN+rVV10 is typically 20 to 30% too narrow, by our tests."], "caution": "Some of these results are doubtful; see the notes after them.", "structure": {"cell": {"a": 12.337, "b": 3.786, "c": 15.347, "beta": 112.49}, "sites": [["Rb", "1a", 0, 0, 0], ["Rb", "2n", 0.3628, 0.5, 0.5733], ["In", "1f", 0, 0.5, 0.5], ["In", "2m", 0.0202, 0, 0.7145], ["In", "2m", 0.3821, 0, 0.0697], ["In", "2n", 0.2778, 0.5, 0.273], ["In", "2n", 0.3251, 0.5, 0.8337], ["S", "1e", 0.5, 0.5, 0], ["S", "2m", 0.1188, 0, 0.4578], ["S", "2m", 0.2289, 0, 0.897], ["S", "2m", 0.3767, 0, 0.3735], ["S", "2m", 0.434, 0, 0.7812], ["S", "2n", 0.0586, 0.5, 0.2107], ["S", "2n", 0.1439, 0.5, 0.6782], ["S", "2n", 0.2667, 0.5, 0.1069]], "relaxed_in": "r²SCAN+rVV10", "starting_structure": "a calculated one from the Materials Project"}, "values": {"sites": {"Rb1": {"Vzz_1e21_V_per_m2": 4.04, "asymmetry": 0.09, "isotope": "87Rb", "quadrupole_coupling_size_MHz": 13.1, "highest_NQR_line_MHz": 6.53}, "Rb2": {"Vzz_1e21_V_per_m2": -3.09, "asymmetry": 0.97, "isotope": "87Rb", "quadrupole_coupling_size_MHz": 9.98, "highest_NQR_line_MHz": 5.72}, "In1": {"Vzz_1e21_V_per_m2": 7.13, "asymmetry": 0.17, "Vzz_axis": "towards a neighbouring S", "isotope": "115In", "quadrupole_coupling_size_MHz": 133, "highest_NQR_line_MHz": 22.1}, "In2": {"Vzz_1e21_V_per_m2": 5.46, "asymmetry": 0.2, "Vzz_axis": "at 27° to its shortest bond (to S)", "isotope": "115In", "quadrupole_coupling_size_MHz": 102, "highest_NQR_line_MHz": 16.9}, "In3": {"Vzz_1e21_V_per_m2": -8.4, "asymmetry": 0.37, "Vzz_axis": "towards a neighbouring S", "isotope": "115In", "quadrupole_coupling_size_MHz": 157, "highest_NQR_line_MHz": 25.9}, "In4": {"Vzz_1e21_V_per_m2": 6.37, "asymmetry": 0.7, "Vzz_axis": "at 89° to its shortest bond (to S)", "isotope": "115In", "quadrupole_coupling_size_MHz": 119, "highest_NQR_line_MHz": 19.0}, "In5": {"Vzz_1e21_V_per_m2": 5.68, "asymmetry": 0.25, "Vzz_axis": "towards a neighbouring S", "isotope": "115In", "quadrupole_coupling_size_MHz": 106, "highest_NQR_line_MHz": 17.6}, "S1": {"Vzz_1e21_V_per_m2": -0.91, "asymmetry": 0.97, "isotope": "33S", "quadrupole_coupling_size_MHz": 1.52, "highest_NQR_line_MHz": 0.873}, "S2": {"Vzz_1e21_V_per_m2": -4.07, "asymmetry": 0.31, "isotope": "33S", "quadrupole_coupling_size_MHz": 6.83, "highest_NQR_line_MHz": 3.47}, "S3": {"Vzz_1e21_V_per_m2": 4.14, "asymmetry": 0.91, "isotope": "33S", "quadrupole_coupling_size_MHz": 6.95, "highest_NQR_line_MHz": 3.93}, "S4": {"Vzz_1e21_V_per_m2": -12.2, "asymmetry": 0.22, "isotope": "33S", "quadrupole_coupling_size_MHz": 20.5, "highest_NQR_line_MHz": 10.3}, "S5": {"Vzz_1e21_V_per_m2": -4.86, "asymmetry": 0.79, "isotope": "33S", "quadrupole_coupling_size_MHz": 8.15, "highest_NQR_line_MHz": 4.48}, "S6": {"Vzz_1e21_V_per_m2": -6.58, "asymmetry": 0.45, "isotope": "33S", "quadrupole_coupling_size_MHz": 11.0, "highest_NQR_line_MHz": 5.7}, "S7": {"Vzz_1e21_V_per_m2": 2.76, "asymmetry": 0.89, "isotope": "33S", "quadrupole_coupling_size_MHz": 4.63, "highest_NQR_line_MHz": 2.6}, "S8": {"Vzz_1e21_V_per_m2": 5.95, "asymmetry": 0.99, "isotope": "33S", "quadrupole_coupling_size_MHz": 9.98, "highest_NQR_line_MHz": 5.75}}}, "ground_state": {"method": "r²SCAN+rVV10", "program": "dft", "energy_above_hull_meV_per_atom": 0, "magnetic_order": "none"}, "notes_on_the_results": {"notes": ["By Löwdin's projections, In1's p orbital along the axis of Vzz holds 0.50 electrons, and the two across it 0.53 each on average; In3's p orbital along the axis of Vzz holds 0.55 electrons, and the two across it 0.49 each on average; In4's p orbital along the axis of Vzz holds 0.50 electrons, and the two across it 0.52 each on average. These counts move charge from anions to cations, so they compare only between sites with like neighbours, and to about 0.03 electron. In our tests an imbalance of under 0.2 electron followed the gradient poorly.", "Where the asymmetry is near 1, Vzz's sign and axis say little."]}, "run_times": {"this_property": ["r²SCAN+rVV10 single point with electric field gradients (27 atoms, 60 k-points): 16 s on 16 vCPUs (AMD EPYC).", "r²SCAN+rVV10 single point (27 atoms, 60 k-points): 21 s on 16 vCPUs (AMD EPYC).", "Together these used 9.9 vCPU-minutes."]}}